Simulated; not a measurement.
{"formula": "SrIn2As2O7", "space_group": "R32", "property": "relaxed structure and formation energy", "method": {"name": "r²SCAN", "program": "dft", "known_error": "On oxides and halides in our tests, it missed measured formation enthalpies by 0.07 eV per atom and volumes by 1% on average. Its competing phases and elements may have used any of our builds. Put on one zero, their energies agreed within 0.13 meV per atom in nine of ten, but about one magnetic run in fifty ended in another state."}, "notes": ["The hull is built from a list of measured and predicted phases of these elements, in the same method. Most of those were relaxed by a learned potential and then loosely by DFT, which in a few left the potential's cell as it was.", "A label such as O1 counts that element's sites, in the structure's order.", "Our list of phases has no other structure of this formula, so none was compared.", "The gap in r²SCAN is typically 20 to 30% too narrow, by our tests."], "values": {"formation_energy_eV_per_atom": -1.772, "energy_above_hull_meV_per_atom": 146, "cohesive_energy_eV_per_atom": 4.46, "band_gap_eV": 3.38, "gap_is_direct": false, "least_direct_gap_eV": 3.42, "density_g_per_cm3": 4.26, "volume_Å3_per_atom": 18.8, "magnetic_order": "none", "dimensions_of_bonding": 3, "is_polar": false, "nearest_neighbours_Å": {"As–O": 1.78, "In–O": 1.96, "Sr–O": 2.58}, "neighbours": {"Sr": "6 O at 2.58 Å [SrO₆ trigonal prism]", "In": "4 O (1 at 1.96 and 3 at 2.08 Å) [InO₄ tetrahedron, angles 105 to 113°]", "As": "3 O at 1.78 Å [AsO₃ trigonal pyramid]", "O1": "2 In at 1.96 Å (180° apart)", "O2": "1 As at 1.78 Å, 1 In at 2.08 Å (As–O–In 110°) and 1 Sr at 2.58 Å"}, "shortest_distances_of_other_pairs_Å": {"In–In": 3.91, "Sr–In": 3.96}, "lowest_mixture_of_other_formulas": [{"formula": "SrAs2O4", "space_group": "C2", "share_of_atoms": 0.583, "formation_energy_eV_per_atom": -1.966, "structure_is_by_analogy": true}, {"formula": "In2O3", "space_group": "Ia-3", "share_of_atoms": 0.417, "formation_energy_eV_per_atom": -1.851, "structure_is_from": "the Materials Project"}], "energy_above_that_mixture_meV_per_atom": 146}, "structure": {"cell": {"a": 5.479, "c": 26.031}, "sites": [["Sr", "3a", 0, 0, 0], ["In", "6c", 0, 0, 0.4248], ["As", "6c", 0, 0, 0.2395], ["O", "3b", 0, 0, 0.5], ["O", "18f", 0.0412, 0.3936, 0.94]], "relaxed_in": "r²SCAN", "before_relaxation": {"source": "a guess, made by putting other elements into a known structure and scaling its cell", "space_group": "R32", "cell": {"a": 5.492, "c": 25.256}, "sites": [["Sr", "3a", 0, 0, 0], ["In", "6c", 0, 0, 0.4268], ["As", "6c", 0, 0, 0.2301], ["O", "3b", 0, 0, 0.5], ["O", "18f", 0.0207, 0.3948, 0.9356]]}}, "notes_on_the_results": {"notes": ["DFT reaches this structure both by itself and after a learned potential has taken the relaxation's first steps. No distortion of lower symmetry was looked for, except any that an order of spins or orbitals brings, so the crystal may be unstable against one.", "Through its 6 O, Sr shares corners with 6 In and 6 As. Through its 4 O, In shares corners with 3 Sr, 1 In (In–O–In 180°) and 3 As. Through its 3 O, As shares corners with 3 Sr and 3 In.", "The formation energy is relative to fcc Sr (ferromagnetic in r²SCAN, unlike the real metal; the moments lower that metal by about 8 meV per Sr atom), tetragonal In, black As (not its usual form) and O₂ molecules.", "No moments survive from a start with parallel spins.", "The band gap is indirect, from the zone-boundary point k = (0.5, 0, 0.5) to Γ. The least direct gap lies at Γ. Here k is in the reciprocal axes of the conventional cell."]}, "run_times": {"relaxation_and_ground_state": ["The learned potential PET-MAD, first guess at the structure, which DFT may not use (12 atoms): 16 s on 4 vCPUs (Intel Xeon).", "r²SCAN single point, 3 runs (12 atoms): from 9 s (49 k-points, spin-polarised) to 17 s (196 k-points) on 4 vCPUs (AMD EPYC), summing to 36 s.", "r²SCAN relaxation, 2 runs (12 atoms): 13 s (36 k-points, 6 steps) and 20 s (49 k-points, 7 steps) on 4 vCPUs (AMD EPYC).", "r²SCAN single point with band energies, 2 runs (12 atoms, 49 k-points): 11 s (bands at 8 k-points) and 22 s (bands at 36 k-points) on 4 vCPUs.", "Together these used 7.9 vCPU-minutes."]}}